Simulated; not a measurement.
{"material": "amorphous SiO₂/largely crystalline HfO₂ with an oxide layer of 75% Pr and 25% P", "family": "dipole layers between amorphous silica and largely crystalline hafnia", "design": {"dopant": "Pr", "codopant": "P", "share": 25}, "added_cations_1e14_per_cm2": {"P": 1.81, "Pr": 5.44}, "method": "Learned potentials made this structure. NEP89 quenched the two films, and PET-MAD relaxed them, and then, with every mass set to 25 u, melted the middle of the stack at 5000 K, held it at 3200 K for 4.5 ps, cooled it to 1400 K in 9 ps and then to 100 K, and relaxed it. r²SCAN in our DFT code at 500 eV (PAW, Γ point, dipole correction) then relaxed it for up to 12 steps, towards 0.12 eV/Å. Atoms tagged 0 stayed where the potentials put them, and those tagged 2 moved as one body. The undoped stacks' and crystalline oxides' values were calculated beforehand in our DFT code, with the same PAW files. A threshold shift is the vacuum step of a blank, which is the same stack with a layer of HfO₂, less this stack's. The learned potential is poor for open 4f shells, so it melted La in place of Pr, and only the DFT relaxation tells the two apart. There Pr is trivalent, with its 4f electrons held in the core, so their levels are left out of the gap. In trials with P alone, no chain of bonds joined the silica to the hafnia in 3 of 16 cells. The shift of such a cell is that of two separate faces with the oxide between them, and not of a bonded gate stack.", "check_against_measurements": "This method missed its check: for six elements, differences between mean shifts were 0.32 V off, where 0.25 was allowed and predicting no change gives 0.44. That supports a large change's direction, and not its size. The other quantities are unchecked. No measured shift was compared for P. No measured shift was compared for Pr.", "limits": "There is no silicon channel, gate metal or fixed charge, and the layer was put at the interface by hand. The potentials have no explicit long-range electrostatics. PET-MAD's energies favour large dipoles more than r²SCAN's do, so it probably exaggerates differences between layers. The slab's free faces can set its gap. The melt's height is fixed by an assumed volume for each oxide, which the added thickness mostly repeats.", "note": "This is one small glass. Its step scatters from glass to glass by 0.6 to 1.2 V, depending on the layer, so only the mean of many is a prediction. A state's shares are as our DFT code divides it among the atoms, and another division would give other shares.", "caution": "Some of these results are doubtful; see the notes after them.", "zero_of_the_shifts": "The blank only adds HfO₂ to HfO₂, which should shift nothing, yet its vacuum step lies 0.26 ± 0.05 V from that of the stack with no layer, for an unknown cause. So the zero of these shifts is unsure by about that much, and those from the blank were mostly more negative than the measured ones.", "threshold_shift_of_all_cells_V": {"mean": -0.484, "standard_error": 0.085, "cells": 127, "mean_from_the_stack_with_no_layer": -0.223}, "r2SCAN": {"vacuum_step_hafnia_less_silica_eV": -0.646, "slab_gap_eV": 4.268, "highest_filled_state_shares": {"Si": 0.0, "O": 0.95, "Hf": 0.04, "Pr": 0.0, "P": 0.0}, "lowest_empty_state_shares": {"Si": 0.0, "O": 0.39, "Hf": 0.61, "Pr": 0.0, "P": 0.0}, "threshold_shift_V": -0.882, "largest_force_left_eV_per_angstrom": 0.102, "dopants": {"P": {"effective_coordination_number": 3.93, "oxygen_bond_angstrom": 1.542, "share_of_its_oxygens_on_Si": 0.0, "share_of_its_oxygens_on_Hf": 0.62}, "Pr": {"effective_coordination_number": 5.65, "oxygen_bond_angstrom": 2.427, "share_of_its_oxygens_on_Si": 0.41, "share_of_its_oxygens_on_Hf": 0.59}}, "Si_O_Si_bridges": 42, "oxygens_on_one_Si": 12, "O_O_bonds": 0}, "structure_from_the_learned_potentials": {"cell_angstrom": [10.5, 10.5, 30.0], "elements": "Si O O O O O O O O O Si O Si O O Si Si Si O O O O Si O O O O O Si O O Si O O O Si Si O O O O O O O O Si O Si O O Si Si Si O Si Si Si Si O O Si O O Si O O O Si O O Si O O O Hf Hf Hf O O Hf Hf O O O O Hf O O O Hf O O Hf O O O Hf O O Hf Hf Hf O Hf O O O O Hf O Hf O O O Hf Hf O O O O Hf O Hf O Hf O O O O Hf O O O O O O O Hf O O O O Hf Hf O O O O Pr Pr O O P Pr O O Pr O O O Pr O O O Pr P", "tags": "1011111110001011000010010010010011111100010010001011111110001100110001112112111111112222111212121212212112212222211121222121221212221121112112221111111111111111111111", "positions_angstrom": [[6.961, 4.158, 11.214], [1.604, 3.578, 8.734], [0.164, 3.438, 10.963], [4.577, 2.307, 15.122], [2.068, 2.374, 14.777], [9.26, 1.483, 9.708], [6.673, 7.478, 12.565], [5.748, 4.714, 10.341], [4.343, 9.036, 10.796], [5.848, 6.997, 9.096], [1.526, 3.075, 7.2], [8.261, 9.441, 5.469], [9.263, 2.742, 10.738], [1.726, 1.472, 7.135], [9.154, 7.829, 11.887], [9.238, 9.307, 11.157], [8.939, 3.014, 6.115], [4.393, 4.19, 7.142], [9.164, 0.213, 7.592], [5.529, 4.785, 6.084], [4.667, 1.246, 10.562], [5.599, 0.946, 6.298], [9.341, 0.075, 5.975], [8.151, 9.675, 9.983], [7.541, 5.536, 7.654], [2.897, 3.779, 6.537], [5.65, 0.643, 12.94], [0.413, 10.182, 5.713], [8.28, 0.438, 8.913], [2.783, 7.681, 12.672], [4.138, 5.215, 8.375], [7.196, 8.347, 6.101], [3.205, 4.641, 14.342], [7.735, 5.268, 12.134], [0.137, 9.598, 10.407], [9.463, 1.144, 13.171], [1.471, 9.394, 9.559], [6.27, 2.97, 12.028], [1.435, 9.415, 7.953], [3.192, 10.084, 6.065], [8.231, 4.339, 5.412], [8.824, 2.261, 12.225], [5.116, 2.912, 7.838], [6.744, 0.899, 8.628], [8.092, 6.732, 10.032], [7.1, 5.345, 6.094], [7.702, 2.66, 7.139], [7.386, 6.855, 8.597], [2.486, 0.159, 9.938], [7.171, 6.848, 5.414], [3.463, 3.072, 14.231], [4.883, 5.847, 9.632], [5.14, 1.836, 12.06], [8.065, 3.653, 10.164], [4.138, 10.349, 9.877], [7.886, 6.82, 11.669], [6.2, 7.471, 14.163], [1.708, 10.411, 6.696], [7.702, 8.119, 7.631], [9.097, 1.572, 5.324], [1.648, 0.837, 14.364], [5.785, 4.706, 19.023], [4.488, 10.1, 8.294], [6.295, 1.896, 7.436], [2.107, 8.021, 10.061], [0.617, 1.102, 13.081], [5.653, 8.899, 6.119], [4.717, 10.113, 6.684], [10.487, 3.394, 6.626], [3.759, 2.632, 12.604], [3.282, 7.807, 11.176], [3.89, 6.364, 10.765], [4.715, 5.997, 24.676], [5.043, 7.703, 18.038], [2.132, 7.643, 20.606], [6.154, 9.5, 23.15], [8.999, 0.885, 20.85], [2.264, 7.824, 17.294], [2.083, 0.134, 18.352], [7.252, 0.587, 17.524], [5.481, 7.665, 20.061], [1.222, 9.415, 21.093], [5.945, 2.758, 20.997], [3.005, 3.953, 19.235], [2.273, 5.999, 24.625], [0.903, 2.499, 23.144], [9.966, 9.499, 24.676], [5.039, 0.75, 22.858], [8.957, 5.735, 20.572], [5.537, 0.763, 20.344], [5.373, 0.086, 18.433], [10.288, 7.749, 22.862], [4.885, 0.124, 14.718], [5.04, 7.748, 22.863], [0.937, 5.732, 17.784], [10.289, 4.25, 22.86], [0.233, 0.868, 17.49], [2.273, 2.5, 24.618], [0.838, 0.167, 15.624], [8.82, 4.248, 24.253], [6.157, 2.499, 23.154], [7.55, 4.346, 20.434], [9.966, 5.999, 24.676], [3.697, 9.285, 17.892], [0.387, 7.846, 19.002], [5.039, 4.248, 22.862], [2.315, 0.747, 22.662], [10.432, 0.73, 19.496], [0.904, 6.0, 23.15], [2.273, 9.503, 24.623], [3.567, 4.247, 24.25], [7.524, 2.502, 24.632], [7.567, 4.245, 22.669], [5.43, 6.203, 14.855], [4.42, 4.478, 20.416], [9.079, 7.685, 20.198], [7.567, 0.754, 22.669], [1.046, 6.066, 21.02], [7.566, 7.749, 22.668], [4.714, 9.498, 24.674], [3.567, 0.747, 24.248], [1.15, 2.593, 17.704], [6.154, 5.998, 23.152], [1.091, 2.366, 21.073], [3.568, 7.747, 24.251], [7.524, 9.502, 24.623], [3.628, 8.956, 19.922], [2.317, 4.251, 22.664], [3.79, 6.436, 20.437], [8.818, 7.748, 24.252], [9.968, 2.498, 24.673], [10.288, 0.748, 22.858], [5.955, 9.417, 21.042], [7.421, 7.588, 19.15], [4.715, 2.496, 24.676], [3.713, 1.478, 20.019], [8.957, 9.396, 21.051], [1.899, 0.69, 20.394], [7.524, 6.0, 24.625], [7.452, 0.853, 19.609], [6.17, 5.934, 21.098], [2.316, 7.749, 22.668], [0.904, 9.499, 23.148], [8.82, 0.748, 24.252], [7.485, 7.606, 15.147], [5.035, 8.6, 14.318], [8.919, 2.136, 17.225], [9.008, 10.097, 17.347], [0.488, 4.138, 19.626], [9.05, 9.305, 15.176], [6.595, 2.561, 17.449], [9.055, 10.19, 12.487], [7.936, 3.338, 17.233], [2.104, 2.635, 10.609], [2.949, 0.057, 13.87], [10.399, 7.648, 16.467], [6.732, 6.21, 17.049], [8.903, 2.902, 20.714], [8.32, 4.256, 18.436], [3.766, 0.027, 16.395], [3.41, 2.299, 17.535], [8.931, 1.038, 14.638], [6.613, 10.357, 15.823], [7.823, 4.275, 16.061], [3.186, 6.843, 14.682], [0.829, 7.223, 17.58]]}, "structure_after_r2SCAN": {"cell_angstrom": [10.5, 10.5, 30.0], "elements": "Si O O O O O O O O O Si O Si O O Si Si Si O O O O Si O O O O O Si O O Si O O O Si Si O O O O O O O O Si O Si O O Si Si Si O Si Si Si Si O O Si O O Si O O O Si O O Si O O O Hf Hf Hf O O Hf Hf O O O O Hf O O O Hf O O Hf O O O Hf O O Hf Hf Hf O Hf O O O O Hf O Hf O O O Hf Hf O O O O Hf O Hf O Hf O O O O Hf O O O O O O O Hf O O O O Hf Hf O O O O Pr Pr O O P Pr O O Pr O O O Pr O O O Pr P", "tags": "1011111110001011000010010010010011111100010010001011111110001100110001112112111111112222111212121212212112212222211121222121221212221121112112221111111111111111111111", "positions_angstrom": [[7.005, 4.196, 11.173], [1.604, 3.578, 8.734], [0.144, 3.5, 10.94], [4.783, 2.33, 14.904], [2.255, 2.337, 14.659], [9.272, 1.506, 9.664], [6.692, 7.461, 12.441], [5.766, 4.759, 10.346], [4.334, 9.078, 10.804], [5.848, 6.997, 9.096], [1.526, 3.075, 7.2], [8.261, 9.441, 5.469], [9.272, 2.775, 10.68], [1.726, 1.472, 7.135], [9.193, 7.85, 11.874], [9.271, 9.331, 11.156], [8.939, 3.014, 6.115], [4.393, 4.19, 7.142], [9.164, 0.213, 7.592], [5.529, 4.785, 6.084], [4.66, 1.311, 10.438], [5.599, 0.946, 6.298], [9.341, 0.075, 5.975], [8.154, 9.706, 10.018], [7.541, 5.536, 7.654], [2.897, 3.779, 6.537], [5.803, 0.63, 12.675], [0.413, 10.182, 5.713], [8.28, 0.438, 8.913], [2.748, 7.72, 12.671], [4.138, 5.215, 8.375], [7.196, 8.347, 6.101], [3.336, 4.631, 14.251], [7.836, 5.27, 12.084], [0.141, 9.629, 10.37], [9.617, 1.22, 13.096], [1.48, 9.402, 9.551], [6.329, 3.002, 11.978], [1.435, 9.415, 7.953], [3.192, 10.084, 6.065], [8.231, 4.339, 5.412], [8.844, 2.247, 12.157], [5.116, 2.912, 7.838], [6.744, 0.899, 8.628], [8.158, 6.75, 9.988], [7.1, 5.345, 6.094], [7.702, 2.66, 7.139], [7.386, 6.855, 8.597], [2.481, 0.179, 9.921], [7.171, 6.848, 5.414], [3.614, 3.084, 14.084], [4.871, 5.863, 9.634], [5.209, 1.866, 11.911], [8.067, 3.671, 10.092], [4.134, 10.37, 9.863], [7.949, 6.82, 11.616], [6.313, 7.464, 14.058], [1.708, 10.411, 6.696], [7.702, 8.119, 7.631], [9.097, 1.572, 5.324], [1.845, 0.832, 14.124], [6.04, 4.786, 18.688], [4.488, 10.1, 8.294], [6.295, 1.896, 7.436], [2.11, 8.037, 10.064], [0.776, 1.209, 12.868], [5.653, 8.899, 6.119], [4.717, 10.113, 6.684], [10.487, 3.394, 6.626], [3.833, 2.676, 12.447], [3.279, 7.842, 11.19], [3.899, 6.407, 10.769], [5.015, 6.037, 24.345], [5.329, 7.754, 17.746], [2.436, 7.686, 20.289], [6.454, 9.54, 22.819], [9.262, 0.912, 20.519], [2.528, 7.84, 16.987], [2.358, 0.169, 18.043], [7.5, 0.678, 17.19], [5.781, 7.7, 19.756], [1.513, 9.449, 20.77], [6.229, 2.811, 20.656], [3.274, 4.029, 18.923], [2.574, 6.039, 24.294], [1.204, 2.539, 22.813], [10.266, 9.539, 24.345], [5.339, 0.79, 22.527], [9.264, 5.744, 20.275], [5.805, 0.81, 20.02], [5.606, 0.193, 18.086], [10.588, 7.789, 22.531], [5.08, 0.109, 14.461], [5.34, 7.788, 22.532], [1.17, 5.78, 17.466], [10.59, 4.29, 22.529], [0.472, 0.894, 17.191], [2.574, 2.539, 24.287], [1.062, 0.072, 15.339], [9.12, 4.287, 23.922], [6.457, 2.539, 22.824], [7.837, 4.389, 20.111], [10.266, 6.038, 24.345], [3.985, 9.328, 17.596], [0.635, 7.905, 18.672], [5.34, 4.288, 22.531], [2.615, 0.786, 22.332], [10.702, 0.718, 19.188], [1.205, 6.04, 22.819], [2.574, 9.542, 24.292], [3.867, 4.286, 23.919], [7.825, 2.542, 24.301], [7.868, 4.284, 22.338], [5.596, 6.196, 14.788], [4.694, 4.519, 20.093], [9.379, 7.706, 19.951], [7.867, 0.794, 22.338], [1.323, 6.133, 20.682], [7.866, 7.788, 22.337], [5.015, 9.538, 24.343], [3.868, 0.787, 23.917], [1.382, 2.611, 17.482], [6.454, 6.038, 22.821], [1.364, 2.409, 20.742], [3.869, 7.787, 23.92], [7.824, 9.542, 24.292], [3.92, 9.008, 19.609], [2.617, 4.29, 22.333], [4.09, 6.484, 20.145], [9.119, 7.788, 23.921], [10.268, 2.537, 24.342], [10.588, 0.788, 22.527], [6.23, 9.464, 20.713], [7.732, 7.593, 18.876], [5.015, 2.536, 24.346], [3.982, 1.531, 19.704], [9.229, 9.438, 20.76], [2.162, 0.734, 20.07], [7.825, 6.04, 24.294], [7.712, 0.874, 19.282], [6.473, 5.965, 20.778], [2.617, 7.788, 22.337], [1.204, 9.539, 22.817], [9.12, 0.788, 23.922], [7.65, 7.644, 14.948], [5.124, 8.57, 14.215], [9.206, 2.207, 17.001], [9.226, 10.15, 17.076], [0.747, 4.187, 19.31], [9.268, 9.3, 14.954], [6.882, 2.657, 17.114], [9.208, 10.208, 12.505], [8.239, 3.41, 16.904], [2.056, 2.557, 10.644], [3.144, 0.132, 13.529], [10.669, 7.695, 16.141], [6.997, 6.193, 16.841], [9.182, 2.934, 20.349], [8.58, 4.368, 18.099], [3.944, 0.055, 16.09], [3.64, 2.292, 17.257], [9.206, 1.133, 14.596], [6.831, 10.389, 15.519], [8.166, 4.317, 15.714], [3.325, 6.829, 14.638], [1.074, 7.269, 17.277]]}, "notes_on_the_results": {"known_limit": "Where our DFT code holds a lanthanide's 4f shell in the core, it uses pslibrary's PAW files with an added f projector. That projector was set by agreement with VASP, so a repeat in VASP isn't wholly independent. "}, "run_times": ["melt and quench of 2 cells with the learned potential PET-MAD, 64 runs (166 atoms): 2,110 to 5,185 s each on 4 vCPUs (AMD EPYC, Intel Xeon).", "r²SCAN relaxation in our DFT code, 127 runs (166 atoms): 153 to 1,042 s each on 16 vCPUs (AMD EPYC, Intel Xeon).", "HSE06 single point in our DFT code, 4 runs (166 atoms): 473 to 722 s each on 16 vCPUs (AMD EPYC)."]}